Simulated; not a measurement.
{"formula": "HfO2", "space_group": "Pbca", "property": "Seebeck coefficient against doping and temperature", "of": {"carriers": "holes"}, "method": {"name": "Boltzmann equation at a constant relaxation time, on HSE06's bands with spin–orbit coupling, as our own script fitted them to its levels and r²SCAN's", "program": "The DFT code and BoltzTraP2 26.3.1", "known_error": "In our only tests with gaps over 1 eV in r²SCAN, on three oxides and TiCoSb, whose gaps reach 2.2 eV, it fell short of all 14 measured coefficients, typically by a third. Our checks add no k-points between the lines that a note describes, so a value can occasionally be off by several times what they show, above all where many bands cross near an edge, as in a supercell."}, "notes": ["Each mass is that of one parabolic band with as many holes and the same conductivity or Seebeck coefficient.", "The values without an axis are for grains of all orientations side by side.", "While one sign of carrier conducts, the coefficient depends on how the relaxation time changes with energy, and not on its length. The second set of values has scattering in proportion to the density of states, which in doped crystals missed measurements by more, nearly always falling short, and sometimes had the wrong sign.", "Doping only moves the Fermi level in the static crystal's bands, which is crude at 10²¹ per cm³. Phonon drag and polarons are left out, and whether the crystal can be so doped or so heated isn't calculated.", "The remaining notes are on the crystal's structure and ground state.", "The measured crystal that matches it was made under high pressure, and may be only metastable at normal pressure.", "A real form can lie above another if it is made at high pressure or temperature. DFT can also misrank two forms, as r²SCAN puts rutile above anatase, and hcp Co above bcc.", "The gap in r²SCAN is typically 20 to 30% too narrow, by our tests."], "caution": "Some of these results are doubtful; see the notes after them.", "values": {"net_doping_per_cm3": [1e+18, 1e+19, 1e+20, 1e+21], "seebeck_coefficient_microvolt_per_K": {"300 K": [710, 512, 316, 138], "600 K": [813, 614, 417, 228], "900 K": [867, 668, 470, 276]}, "seebeck_coefficient_with_scattering_by_density_of_states_microvolt_per_K": {"300 K": [649, 451, 258, 87], "600 K": [747, 548, 351, 165], "900 K": [809, 610, 413, 222]}, "seebeck_coefficient_by_axis_microvolt_per_K": {"a": {"300 K": [698, 499, 303, 118], "600 K": [780, 582, 384, 194], "900 K": [841, 643, 445, 253]}, "b": {"300 K": [null, null, null, null], "600 K": [866, 668, 472, 295], "900 K": [931, 732, 534, 340]}, "c": {"300 K": [723, 524, 328, 149], "600 K": [820, 621, 424, 232], "900 K": [864, 665, 467, 271]}}, "conductivity_over_relaxation_time_1e18_per_ohm_m_s": {"300 K": [0.0094, 0.094, 0.93, 8.2], "600 K": [0.0075, 0.075, 0.75, 7.1], "900 K": [0.0064, 0.064, 0.64, 6.2]}, "conductivity_over_relaxation_time_by_axis_1e18_per_ohm_m_s": {"a": {"300 K": [0.0099, 0.099, 0.97, 8.2], "600 K": [0.0066, 0.066, 0.65, 5.8], "900 K": [0.0049, 0.049, 0.48, 4.5]}, "b": {"300 K": [null, null, null, null], "600 K": [0.0022, 0.022, 0.22, 2.2], "900 K": [0.0026, 0.026, 0.26, 2.6]}, "c": {"300 K": [0.016, 0.16, 1.6, 15], "600 K": [0.014, 0.14, 1.4, 13], "900 K": [0.012, 0.12, 1.2, 11]}}, "fermi_level_below_the_valence_band_top_eV": {"300 K": [-0.15, -0.09, -0.03, 0.05], "600 K": [-0.36, -0.24, -0.12, 0.01], "900 K": [-0.6, -0.42, -0.24, -0.05]}, "conductivity_mass_in_electron_masses": {"300 K": [3.0, 3.0, 3.0, 3.4], "600 K": [3.8, 3.8, 3.8, 4.0], "900 K": [4.4, 4.4, 4.4, 4.5]}, "seebeck_mass_in_electron_masses": {"300 K": [5.4, 5.4, 5.3, 5.4], "600 K": [5.9, 5.9, 5.9, 6.1], "900 K": [6.0, 6.0, 6.0, 6.0]}, "highest_power_factor_over_relaxation_time_1e10_W_per_m_K2_s": {"300 K": 16, "600 K": 37, "900 K": 47}, "doping_at_that_power_factor_per_cm3": {"300 K": 1e+21, "600 K": 1e+21, "900 K": 1e+21}, "seebeck_coefficient_at_that_power_factor_microvolt_per_K": {"300 K": 138, "600 K": 228, "900 K": 276}, "gap_of_these_bands_eV": 5.96}, "structure": {"cell": {"a": 5.063, "b": 10.012, "c": 5.23}, "sites": [["Hf", "8c", 0.2453, 0.1155, 0.0351], ["O", "8c", 0.0023, 0.0229, 0.7385], ["O", "8c", 0.1275, 0.7102, 0.3742]], "relaxed_in": "r²SCAN", "starting_structure": "a measured one from the Crystallography Open Database"}, "ground_state": {"method": "r²SCAN", "program": "dft", "energy_above_hull_meV_per_atom": 15, "magnetic_order": "none"}, "notes_on_the_results": {"notes": ["The bands are r²SCAN's, corrected by a fit to HSE06's own levels at 38 k-points. Near the edges the fit misses a point that is left out of it by about 4 meV, on average.", "The bands have a gap of 5.96 eV, against a gap of 4.83 eV in r²SCAN with spin–orbit coupling.", "Within 0.3 eV of their top, the valence bands have maxima at Γ (one valley), at a point near k = (0, 0, 0.07) (2 valleys, 0.02 eV lower), at the zone-boundary point k = (0, 0.5, 0) (one valley, 0.10 eV lower), at Γ (one valley, 0.21 eV lower) and further off at other points. Here k is in the reciprocal axes of the conventional cell. Valleys with a barrier of under 15 meV between them count as one. Where two bands cross, the interpolation can make the crossing look like a valley.", "The sums count the calculated bands' states within 1.2 eV of the band edges, with BoltzTraP2's limit on the Fermi function's argument (fd._FD_XMAX) set to 60. For the second set, our script finds the mean squared velocity at each energy in bins of 0.005 meV, on up to eight randomly shifted k-meshes.", "BoltzTraP2 interpolated the bands from 555 k-points that symmetry leaves distinct, and misses further points near the edges by about 3 meV. The crystal's lattice planes lie up to 10.0 Å apart, so each k-point near a band edge was put on a line of 12 across the zone, at right angles to those planes. As a check, the sums were repeated with lines of half as many, and with a Fourier series that is smoother from one line to the next, each time with other random shifts. That changes the given tables of Seebeck coefficients and conductivities by 3% or less, with a coefficient's size taken as at least 86 μV/K and at most 500. Any that it changes by over 5%, or doesn't give, is null, as is an axis's coefficient wherever its conductivity is. So is any mass or power factor that rests on one, or itself changes by over 10%, or whose best doping isn't settled.", "The highest power factor is sought among the dopings of 10¹⁷ to 10²¹ per cm³ that give the coefficient the carriers' own sign, and leave the Fermi level within 0.5 eV of the gap. At 300, 600 and 900 K it is still rising at one of those limits.", "The remaining notes are on the crystal's structure and ground state.", "The crystal lies 15 meV per atom above another structure of this formula, a measured one (COD 1528988) in space group P2_1/c."]}, "run_times": {"this_property": ["r²SCAN+SOC single point with band energies, 17 runs (24 atoms, 48 k-points): from 22 s (bands at 5 k-points) to 3.4 min (bands at 45 k-points) on 16 vCPUs, summing to 20 min.", "Gaussian-process model of a hybrid's correction to the bands, 3 runs: 2 to 3 s each on 4 vCPUs, summing to 7 s.", "HSE06+SOC single point with band energies, 5 runs (24 atoms, 18 k-points, bands at 6 k-points, light settings): 2.0 to 2.3 min each on 32 vCPUs (AMD EPYC), summing to 11 min.", "BoltzTraP2, band interpolation and Boltzmann transport, 3 runs (24 atoms, 22 bands): from 33 s to 51 s (both of those: 555 irreducible k-points) on 4 vCPUs (Intel Xeon), summing to 2.2 min.", "BoltzTraP2, band interpolation and search for valleys (24 atoms, 22 bands, 246 irreducible k-points): 11 s on 4 vCPUs (Intel Xeon).", "Together these used 11 vCPU-hours."]}}